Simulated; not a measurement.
{"fragment": "SiH2I2", "formula": "SiH2I2", "face": "CoSi₂(111)", "about": "Part of a network of reactions for the thermal atomic layer deposition of CoSi2 on itself. The slab was cut from the crystal at rev-vdW-DF2's lattice (a = 5.349 Å), and is 10.7 Å thick, with its lowest 50% of atoms held and Si outermost. In rev-vdW-DF2 it had the lowest surface energy of 18 endings of 9 low-index faces that aren't polar, each in its smallest cell, at chemical potentials midway between those of the film's equilibria with its two neighbouring solids. In rev-vdW-DF2's tests of this slab with Cl, CO and an adatom, a finer k-mesh than the energies' moved an energy of adsorption by up to 0.02 eV (1.6%), a wider cell (where the site was the same) by 0.01 eV (1.2%), and more held layers by 0.09 eV (7.5%), where the percentages are of those energies' mean size.", "method": "Plane-wave PAW DFT. rev-vdW-DF2 made the structures and vibrations, from starts that learned potentials proposed, and r²SCAN+rVV10, optB88-vdW and RPBE are single points on those structures. optB88-vdW is close kin to rev-vdW-DF2, so their agreement shows little, and RPBE has no dispersion, so it binds large fragments too weakly. A star marks what is adsorbed. Each fragment is alone in its cell on a clean face, where a film that grows is crowded and rough. Energies are electronic, with no zero-point energy unless they say so. The slab is Co36Si72, with its lowest 54 atoms held, in a cell of 1.12 nm² by 30 Å, with a dipole correction. Its k-mesh is 2×2 shifted for structures and 3×3 shifted for energies, which are extrapolated from a Gaussian smearing of 0.2 eV. Each energy had a search for lower electronic states. rev-vdW-DF2's also tested for a magnet, and the other methods have spin only where it found one. Free molecules and solids were relaxed in rev-vdW-DF2 too, in cells and meshes of their own, and each method has one cutoff for them and the slab. Atoms count as bonded within 1.22 times the sum of their covalent radii plus 0.1 Å, and hollows of different stacking aren't told apart. Wavenumbers are with the slab held still, so by the reduced mass the stretch of a bond to one of its atoms is too low, by up to about half where that atom is much the lighter.", "search": "The learned potential PET-MAD relaxed 112 starts, which were made by bringing the free molecule down onto the face, so a form that lies behind a barrier isn't among them. It then tried 64 changes to the lowest. Another learned potential relaxed 144 more starts. DFT relaxed 5 of the proposed structures.", "known_errors": ["Against 9 binding energies of H, O and small molecules on Ru, Rh and Ir, derived from measurements, the mean absolute error was 0.33 eV (29% of the mean size) in rev-vdW-DF2, 0.49 (43%) in r²SCAN+rVV10, 0.33 (29%) in optB88-vdW and 0.29 (25%) in RPBE. In rev-vdW-DF2, all of them were too strong. RPBE's error is mostly that of NH₃ and two alkanes, which it binds too weakly or not at all. In rev-vdW-DF2, 7 differences between them of over 0.2 eV (0.61 on average) were 25% off, and 100% had the right sign. So rev-vdW-DF2 missed our pass mark (0.2 eV and 25%, with differences under 50% off and 85% right in sign). Trends between faces are barely tested. No measured case had a halogen, a precursor or a large ligand, or was on Mo or a compound.", "A random 75 early fragments were searched again, about three times as hard and from another seed. In rev-vdW-DF2 that found a state over 0.1 eV lower (3% of a mean formation energy) in 6 of them, by at most 0.8 eV. The larger ones among them had had about 50 to 65 starts on PET-MAD, where later ones have 112."], "adsorption_energy_eV": {"reaction": "SiH2I2(g) → SiH2I2*", "rev-vdW-DF2": -0.53, "r²SCAN+rVV10": -0.53, "optB88-vdW": -0.63, "RPBE": 0.24, "range": "0.87 eV, 180% of their mean size (0.10 eV without RPBE)", "signs": "differ, but only by RPBE's"}, "formation_energy_eV": {"reaction": "2 HI(g) + SiH4(g) → SiH2I2* + 2 H2(g)", "rev-vdW-DF2": -1.87, "r²SCAN+rVV10": -1.94, "optB88-vdW": -2.0, "RPBE": -0.99, "range": "1.01 eV, 59% of their mean size (0.13 eV without RPBE)", "signs": "agree"}, "desorption": {"about": "Whole, by detailed balance with an ideal gas, assuming that every collision sticks with no barrier, on 15 sites a nm². It may react sooner. The adsorbate's atoms vibrate harmonically on a rigid slab, with imaginary modes and those under 50 cm⁻¹ raised to that, which understates the entropy of what is loosely bound.", "°C": [200, 300, 400], "rev-vdW-DF2_zero_point_change_on_adsorbing_eV": 0.01, "free_energy_of_adsorption_at_10_Pa_eV": {"rev-vdW-DF2": [0.76, 1.01, 1.26], "r²SCAN+rVV10": [0.76, 1.01, 1.26], "optB88-vdW": [0.66, 0.91, 1.16]}, "log10_rate_constant_per_s": {"rev-vdW-DF2": [11.8, 12.5, 13.1], "r²SCAN+rVV10": [11.7, 12.5, 13.1], "optB88-vdW": [10.7, 11.7, 12.3], "range": [1.1, 0.8, 0.8]}, "unbound_at_this_structure_or_too_weakly_bound_for_a_rate_in": ["RPBE"]}, "in_rev-vdW-DF2": {"bonded": "no bond to the slab", "bonds_to_the_slab_Å": "none, and the nearest contact is 3.13 Å", "own_bonds_Å": {"I1–Si2": 2.46, "Si2–H3": 1.49, "Si2–H4": 1.49, "Si2–I5": 2.46}, "bader_charge_e": 0.03, "bader_charges_e": {"I1": -0.49, "Si2": 2.26, "H3": -0.62, "H4": -0.63, "I5": -0.49}, "work_function_eV": {"clean": 5.15, "with_it": 4.85}, "largest_move_of_a_slab_atom_Å": 0.02, "wavenumbers_cm-1": "5 11 20 25 28 70 81 308 368 469 629 742 879 2145 2187", "structure_Å": "I1 0.00 0.00 3.41; Si2 2.02 -1.40 3.51; H3 2.01 -2.13 4.81; H4 2.01 -2.30 2.33; I5 4.07 -0.04 3.41"}, "run_times": ["a search for a fragment's poses with the learned potential PET-MAD (113 atoms): 597 s on 16 vCPUs (AMD EPYC).", "relaxations with a learned potential, and not DFT (113 atoms): 12 s on one shared H100.", "rev-vdW-DF2 relaxation of a slab, 6 runs (108 to 113 atoms): 32 to 378 s each on 16 vCPUs (AMD EPYC).", "rev-vdW-DF2 single point on a slab, with a search for lower electronic states, 3 runs (108 to 113 atoms): 27 to 528 s each on 16 vCPUs (AMD EPYC).", "r²SCAN+rVV10 single point on a slab, with a search for lower electronic states, 2 runs (108 to 113 atoms): 159 to 189 s each on 16 vCPUs (AMD EPYC, Intel Xeon).", "optB88-vdW single point on a slab, with a search for lower electronic states, 2 runs (108 to 113 atoms): 43 to 91 s each on 16 vCPUs (AMD EPYC).", "RPBE single point on a slab, with a search for lower electronic states, 2 runs (108 to 113 atoms): 38 to 66 s each on 16 vCPUs (AMD EPYC).", "rev-vdW-DF2 force constants of an adsorbate by finite differences in the DFT code (113 atoms): 714 s on 16 vCPUs (AMD EPYC)."]}